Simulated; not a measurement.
{"formula": "FePt4ZnGa2", "space_group": "P4/mmm", "property": "magnetic ground state among collinear orders", "method": {"name": "r²SCAN", "program": "dft", "known_error": "On metals of V to Ni other than oxides and halides in our tests, it told rightly whether a magnet has a net moment or is an antiferromagnet in 82 of 96, made strong magnets' net moments 14% too large on average, and gave moments to 13 of 22 that have no magnetic order. Its competing phases and elements may have used any of our builds. Put on one zero, their energies agreed within 0.13 meV per atom in nine of ten, but about one magnetic run in fifty ended in another state."}, "notes": ["The moments are spins alone, and a site's is that within a sphere whose radius is about 0.4 of its atom's shortest bond.", "The values with spin–orbit coupling rest on a further run, with no atom moved and the spins started along c. All the others leave it out.", "r²SCAN puts the magnetic metals Cr, Fe and Co too low in energy beside many of their compounds, so one that has been made can seem unstable, most of all where that element is among its competing phases.", "Plain r²SCAN's moments in the antiferromagnetic metals that we tested were about right where the measured ones are large, but 1 to 2 μB too high where those are about 2 μB or less. Plain r²SCAN also gives moments, small or large, to many metals that have no magnetic order."], "caution": "Some of these results are doubtful; see the notes after them.", "structure": {"cell": {"a": 4.544, "c": 5.597}, "sites": [["Fe", "1a", 0, 0, 0], ["Pt", "4i", 0, 0.5, 0.2476], ["Zn", "1d", 0.5, 0.5, 0.5], ["Ga", "1b", 0, 0, 0.5], ["Ga", "1c", 0.5, 0.5, 0]], "relaxed_in": "r²SCAN", "starting_structure": "a calculated one from the Open Quantum Materials Database"}, "values": {"magnetic_order": "antiferromagnetic", "kind_of_order_is_decided_in_this_method": true, "net_moment_μB_per_formula_unit": 0.0, "site_moments_μB": {"Fe": [3.3, -3.3], "Pt": [0.08, -0.08]}, "with_spin_orbit": {"sizes_of_spin_moments_μB": {"Fe": 3.28}}, "without_it_on_the_same_k_points": {"sizes_of_spin_moments_μB": {"Fe": 3.3}}, "list_of_orders": [{"order": "the ground state's order (spins opposed in none of the Fe–Fe pairs at 4.55 Å and all at 5.59 Å)", "energy_meV_per_magnetic_atom": -11.1}, {"order": "spins opposed in none of the Fe–Fe pairs at 4.55 Å and half at 5.59 Å", "energy_meV_per_magnetic_atom": -10.6}, {"order": "parallel spins", "energy_meV_per_magnetic_atom": 0}, {"order": "spins opposed in half of the Fe–Fe pairs at 4.55 Å and none at 5.59 Å", "energy_meV_per_magnetic_atom": 105}, {"order": "spins opposed in all of the Fe–Fe pairs at 4.55 Å and none at 5.59 Å", "energy_meV_per_magnetic_atom": 182}]}, "ground_state": {"method": "r²SCAN", "program": "dft", "energy_above_hull_meV_per_atom": 69}, "notes_on_the_results": {"notes": ["By their coarse meshes of k-points, the list's energies can be several meV off.", "Spins are parallel out to 4.54 Å, and opposed in all of the Fe–Fe pairs at 5.60 Å and in none at 6.43 Å. The spins form alternating (001) layers, 5.6 Å apart.", "This is the lowest state found from eight collinear starts. The list's distances and energies, per Fe, are from rougher runs with fewer k-points, on the structure relaxed from parallel spins. With the two compared states relaxed and with the full k-points, this state lies 6.9 meV per Fe below parallel spins. The list leaves out further states, from +117 up."]}}